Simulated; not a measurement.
{"material": "HfO2 with Sr on 6.25% of the cation sites and Nb on 12.5% of the cation sites, stress-free", "series": ["Fluorite oxides with 2 Sr on cation sites and 4 Nb on cation sites, in a cell of 32 formula units, stress-free: the host changes", "HfO2 with 2 X on cation sites and 4 Nb on cation sites, in a cell of 32 formula units, stress-free: the element X changes", "HfO2 with n Sr on cation sites and 2n Nb on cation sites, in a cell of 32 formula units, stress-free: the number n changes"], "method": "Plane-wave PAW DFT in our DFT code, with static nuclei, in a neutral periodic cell of 32 formula units, Hf26Nb4Sr2O64. Structures were searched with the learned potential PET-MAD, which also proposed the steps, and relaxed on r²SCAN+rVV10's forces at the k-point (¼, ¼, ¼). Values in r²SCAN, PBEsol and LDA are each relaxed again in that functional, on its own lattice, and HSE06's are single points on the r²SCAN+rVV10 structures. Energies, gaps and charges are taken on four k-points that include Γ, after a search for lower electronic states, which also tries spin in the main method, and in the others if the gap is narrow. A gap is between the last filled and the first empty level there, a defect's included. The smooth cutoff is centred at 570 eV, or 510 eV in HSE06. The cell's edges are free and its angles held. The polar phase's long axis is a, its polar and spacer layers alternate along b, and its polar axis is c. Space groups are those of the pure oxides. The starting state was tested for a plateau by relaxing its atoms further, towards 0.001 eV/Å, and then its cell if they moved, and any fall of over 0.5 meV per formula unit was kept. The reversed states and any minimum on a route weren't tested so. The cations are in one fixed quasi-random arrangement. Coordinations are Hoppe's effective ones, with their weighted bond lengths. The dopants' and vacancies' sites aren't searched again in the reversed state, so it can differ in energy. Uniform reversal is a climbing elastic band on which the rows of anions along c are held in step, as is the ions' net shift along a and b. The atoms are otherwise free. A barrier is its top over the starting state. That top wasn't tested for a second unstable direction, so a lower way may lie beside it. The polarisation is half the charge that a reversal moves along c, by Berry phases. Those phases, and the images' and the reversed state's energies, are at (¼, ¼, ¼). The steepest slope is the field along c at which the band's own path would run downhill throughout. Nothing is relaxed in a field, so it only estimates the intrinsic coercive field. Real films switch by nuclei and moving walls, at lower fields. The free path holds no atoms, and its barrier depends on the cell's size. It was searched with PET-MAD, on which its way between the saddles rests. The other methods have only the saddle that is highest in the main one.", "known_errors": ["The checks against measurements give mean differences, for r²SCAN+rVV10 unless another method is named. Our marks were set beforehand. A value's is in brackets, and changes between compositions or stresses have to be within 50% of their size, with 80% going the right way.", "The polarisation by the tetragonal route, against spontaneous ones inferred from Y-doped HfO2 films: 12% off on 3 values (mark 20%). This met our marks.", "That polarisation, against √3 times the remanent one of (111) HfO2 films with Ce, Y or Zr: 2.1 times as large on 5 values (mark 20%); the changes are 46% off; 2 of 2 go the right way. This missed our marks. A remanent value counts only the part of a film that is polar and switches.", "The steepest slope of a uniform reversal's energy against its polarisation, on the route where it's least, against the coercive fields along c of (111) HfO2 films with Ce, Y or Zr: 7.7 times as large on 5 values (mark 50%). This missed our marks. Films switch by nuclei and moving walls.", "Barriers have no measured values. Other dopants weren't checked, nor the effects of vacancies or strain.", "VASP's r²SCAN+rVV10 differs by 4% on 22 barriers (of 74 meV per formula unit on average).", "In undoped crystals, on 24 barriers (of 106 meV per formula unit on average), the differences from the RPA are 5% for r²SCAN+rVV10, 7% for r²SCAN, 5% for PBEsol, 9% for LDA and 12% for HSE06.", "The free path is searched twice, the second time harder, and the lower sound one is kept. ", "Our DFT code warns that the Berry phases' mesh is coarse, but 2×2×4 k-points changed 15 polarisations by 0.3% at most.", "Another quasi-random arrangement of the dopants changed 48 uniform barriers by 11% on average, and 37 meV per formula unit at most."], "starting_state": {"r²SCAN+rVV10": {"a_b_c_A": [5.249, 5.033, 5.089], "volume_per_cation_site_A3": 33.61, "by_element": {"Nb": {"coordination": 6.2, "bond_A": 2.036, "bader_charge_e": 2.87}, "Hf": {"coordination": 6.6, "bond_A": 2.128, "bader_charge_e": 2.73}, "Sr": {"coordination": 6.9, "bond_A": 2.387, "bader_charge_e": 1.59}, "O": {"coordination": 3.2, "bond_A": 2.119, "bader_charge_e": -1.34}}, "mean_anion_shifts_from_fluorite_A": {"tetragonal_along_a": 0.349, "polar_along_c": 0.262, "antipolar_along_c": 0.256}}, "gap_eV": {"r²SCAN+rVV10": 3.4, "HSE06": 4.5}}, "uniform_reversal": {"by the tetragonal structure": {"motion": "The threefold oxygens go back through their fluorite sites, and the same layers end polar.", "barrier_meV_per_formula_unit": {"r²SCAN+rVV10": 49.4, "r²SCAN": 45.4, "PBEsol": 47.4, "LDA": 49.1, "HSE06": 42.9}, "polarisation_uC_per_cm2": {"r²SCAN+rVV10": 51.3, "r²SCAN": 48.4, "PBEsol": 51.6, "LDA": 54.5}, "steepest_slope_as_a_field_there_and_back_MV_per_cm": {"r²SCAN+rVV10": [12.6, 13.7], "r²SCAN": [12.2, 15.9], "PBEsol": [12.1, 14.6], "LDA": [12.4, 14.1]}, "reversed_state's_energy_meV_per_formula_unit": {"r²SCAN+rVV10": -20.2, "r²SCAN": -19.4, "PBEsol": -18.2, "LDA": -17.7}, "r²SCAN+rVV10": {"tetragonal_minimum": "a distorted one, in which only 35% of the Hf and Zr that could have eight bonds keep them", "anions'_mean_travel_against_the_cations_A": 0.55, "effective_charge_of_an_anion_over_that_travel_e": -1.96, "images": {"charge_switched_uC_per_cm2": [0.0, 7.5, 14.8, 21.4, 27.3, 34.5, 39.5, 50.5, 61.7, 72.0, 82.7, 93.1, 102.6], "energy_meV_per_formula_unit": [0.0, 9.1, 27.5, 43.1, 49.4, 37.5, 25.9, 31.0, 35.3, 29.6, 11.3, -9.9, -20.2], "largest_force_left_eV_per_A": 0.05}}, "top": {"r²SCAN+rVV10": {"a_b_c_A": [5.255, 5.07, 5.088], "volume_per_cation_site_A3": 33.89, "by_element": {"Nb": {"coordination": 4.9, "bond_A": 1.962, "bader_charge_e": 2.85}, "Hf": {"coordination": 6.2, "bond_A": 2.12, "bader_charge_e": 2.73}, "Sr": {"coordination": 7.7, "bond_A": 2.431, "bader_charge_e": 1.6}, "O": {"coordination": 2.9, "bond_A": 2.102, "bader_charge_e": -1.34}}, "mean_anion_shifts_from_fluorite_A": {"tetragonal_along_a": 0.32, "polar_along_c": 0.113, "antipolar_along_c": 0.054}}, "gap_eV": {"r²SCAN+rVV10": 3.38, "HSE06": 4.45}}}, "with the layers changing roles": {"motion": "The spacer layers turn polar as the polar ones turn into spacers. Halfway is the Pbcn structure, or the tetragonal one where the antipolar shift vanishes.", "barrier_meV_per_formula_unit": {"r²SCAN+rVV10": 54.3, "r²SCAN": 29.6, "PBEsol": 53.5, "HSE06": 18.7}, "HSE06_along_the_band": {"about": "The r²SCAN+rVV10 top is image 4, where the start is 0. HSE06 was run on each inner image whose r²SCAN+rVV10 energy over the start is positive and exceeds 80% of HSE06's at that top, and its highest counts as its top. Its own path wasn't relaxed.", "energy_by_image_meV_per_formula_unit": {"1": 3.1, "2": 14.8, "3": 18.7, "4": 13.3, "5": -8.1, "6": -23.0, "7": -11.6, "8": 7.5, "9": 14.8, "10": 15.2, "11": 8.3}}, "another_way": "In r²SCAN+rVV10 this band keeps an antipolar shift halfway, as the Pbcn structure does. A second band to the same state, begun by the tetragonal structure, has a barrier of 55.4 meV per formula unit.", "polarisation_uC_per_cm2": {"r²SCAN+rVV10": 51.2, "r²SCAN": 48.5, "PBEsol": 51.5, "LDA": 54.1}, "steepest_slope_as_a_field_there_and_back_MV_per_cm": {"r²SCAN+rVV10": [10.0, 8.6], "r²SCAN": [7.8, 12.6], "PBEsol": [9.4, 8.3]}, "reversed_state's_energy_meV_per_formula_unit": {"r²SCAN+rVV10": 4.9, "r²SCAN": 5.4, "PBEsol": 5.0, "LDA": 5.1}, "no_field": "In LDA the band takes another way, or is too irregular for one.", "antipolar_shift_near_halfway_A": {"r²SCAN+rVV10": 0.34, "r²SCAN": 0.35, "PBEsol": 0.34, "LDA": 0.02}, "r²SCAN+rVV10": {"anions'_mean_travel_against_the_cations_A": 0.542, "effective_charge_of_an_anion_over_that_travel_e": -1.98, "images": {"charge_switched_uC_per_cm2": [0.0, 10.2, 21.4, 31.2, 48.2, 52.4, 57.5, 66.6, 73.5, 82.8, 92.9, 102.4], "energy_meV_per_formula_unit": [0.0, 11.7, 35.1, 50.5, 54.5, 46.8, 42.2, 43.2, 47.2, 44.3, 32.4, 14.4, 4.9], "largest_force_left_eV_per_A": 0.05}}, "top": {"r²SCAN+rVV10": {"a_b_c_A": [5.526, 4.999, 5.145], "volume_per_cation_site_A3": 35.54, "by_element": {"Nb": {"coordination": 5.6, "bond_A": 1.994, "bader_charge_e": 2.89}, "Hf": {"coordination": 5.8, "bond_A": 2.086, "bader_charge_e": 2.73}, "Sr": {"coordination": 6.4, "bond_A": 2.397, "bader_charge_e": 1.6}, "O": {"coordination": 2.8, "bond_A": 2.076, "bader_charge_e": -1.34}}, "mean_anion_shifts_from_fluorite_A": {"tetragonal_along_a": 0.475, "polar_along_c": 0.067, "antipolar_along_c": 0.303}}, "gap_eV": {"r²SCAN+rVV10": 3.61, "HSE06": 4.69}}}, "across the cation planes": {"motion": "The threefold oxygens go on through a plane of cations, by the Pbcm structure. That moves charge the opposite way to the other two routes.", "barrier_meV_per_formula_unit": {"r²SCAN+rVV10": 147.0, "r²SCAN": 159.8, "PBEsol": 147.6, "LDA": 144.2, "HSE06": 176.2}, "polarisation_uC_per_cm2": {"r²SCAN+rVV10": 72.1, "r²SCAN": 73.8, "PBEsol": 71.8, "LDA": 71.3}, "steepest_slope_as_a_field_there_and_back_MV_per_cm": {"r²SCAN+rVV10": [14.6, 16.0], "r²SCAN": [15.4, 16.9], "PBEsol": [15.5, 17.1], "LDA": [15.3, 17.7]}, "reversed_state's_energy_meV_per_formula_unit": {"r²SCAN+rVV10": 0.4, "r²SCAN": 0.7, "PBEsol": 0.1, "LDA": -0.8}, "r²SCAN+rVV10": {"anions'_mean_travel_against_the_cations_A": 0.75, "effective_charge_of_an_anion_over_that_travel_e": -2.02, "images": {"charge_switched_uC_per_cm2": [0.0, 7.7, 19.0, 32.9, 51.7, 72.5, 93.9, 111.9, 126.6, 137.2, 144.2], "energy_meV_per_formula_unit": [0.0, 11.0, 36.0, 78.3, 128.2, 147.0, 130.9, 81.4, 35.0, 11.8, 0.4], "largest_force_left_eV_per_A": 0.06}}, "top": {"r²SCAN+rVV10": {"a_b_c_A": [5.263, 4.963, 5.033], "volume_per_cation_site_A3": 32.86, "by_element": {"Nb": {"coordination": 5.8, "bond_A": 2.022, "bader_charge_e": 2.85}, "Hf": {"coordination": 6.2, "bond_A": 2.117, "bader_charge_e": 2.72}, "Sr": {"coordination": 6.9, "bond_A": 2.417, "bader_charge_e": 1.58}, "O": {"coordination": 3.0, "bond_A": 2.098, "bader_charge_e": -1.33}}, "mean_anion_shifts_from_fluorite_A": {"tetragonal_along_a": 0.374, "polar_along_c": 0.629, "antipolar_along_c": 0.627}}, "gap_eV": {"r²SCAN+rVV10": 3.09, "HSE06": 4.21}}}}, "easiest_uniform_route": {"r²SCAN+rVV10": "by the tetragonal structure", "r²SCAN": "with the layers changing roles", "PBEsol": "by the tetragonal structure", "HSE06": "with the layers changing roles"}, "lowest_free_path_found": {"search": "PET-MAD relaxed 14 paths, towards 3 reversed states. The one that was kept, by its r²SCAN+rVV10 top, began as the route by the tetragonal structure, taken as a moving front. It has 2 high summits in PET-MAD, of which r²SCAN+rVV10 refined 1.", "barrier_meV_per_formula_unit": {"r²SCAN+rVV10": 30.2, "r²SCAN": 26.2, "PBEsol": 28.2}, "r²SCAN+rVV10": {"barrier_eV_per_cell": 0.97, "barrier_over_the_lowest_uniform_one": 0.61, "rows_of_oxygen_at_the_top": {"under a fifth of the way": 2, "on their way": 6, "over four fifths of the way": 0}}, "top": {"r²SCAN+rVV10": {"a_b_c_A": [5.248, 5.072, 5.094], "volume_per_cation_site_A3": 33.9, "by_element": {"Nb": {"coordination": 5.4, "bond_A": 1.987, "bader_charge_e": 2.86}, "Hf": {"coordination": 6.3, "bond_A": 2.121, "bader_charge_e": 2.73}, "Sr": {"coordination": 7.8, "bond_A": 2.442, "bader_charge_e": 1.6}, "O": {"coordination": 3.0, "bond_A": 2.107, "bader_charge_e": -1.34}}, "mean_anion_shifts_from_fluorite_A": {"tetragonal_along_a": 0.321, "polar_along_c": 0.078, "antipolar_along_c": 0.032}}, "gap_eV": {"r²SCAN+rVV10": 3.46, "HSE06": 4.54}}}, "changes": {"from": "HfO2, stress-free", "the barrier to uniform reversal by the tetragonal structure, in meV per formula unit": {"r²SCAN+rVV10": -36.2, "r²SCAN": -39.2, "PBEsol": -32.4, "LDA": -29.8, "HSE06": -37.3, "methods_agree_on_the_sign": "yes"}, "the barrier to uniform reversal with the layers changing roles, in meV per formula unit": {"r²SCAN": -35.9, "HSE06": -33.3, "methods_agree_on_the_sign": "yes among these, but there is no value in LDA"}, "the barrier to uniform reversal across the cation planes, in meV per formula unit": {"r²SCAN+rVV10": -20.7, "r²SCAN": -22.2, "PBEsol": -22.9, "LDA": -22.0, "HSE06": -23.9, "methods_agree_on_the_sign": "yes"}, "the barrier on the lowest free path found, in meV per formula unit": {"r²SCAN+rVV10": -30.7, "r²SCAN": -39.2, "PBEsol": -31.8, "methods_agree_on_the_sign": "yes among these, but there is no value in LDA", "note": "The two paths lead to different reversed states, by different routes, which the methods can rank differently."}, "the polarisation that reverses by the tetragonal structure, in μC/cm²": {"r²SCAN+rVV10": -2.6, "r²SCAN": -3.8, "PBEsol": -2.8, "LDA": -2.4, "methods_agree_on_the_sign": "yes"}, "the polarisation that reverses across the cation planes, in μC/cm²": {"r²SCAN+rVV10": 3.9, "r²SCAN": 4.5, "PBEsol": 4.1, "LDA": 3.9, "methods_agree_on_the_sign": "yes"}}, "r²SCAN+rVV10_structure_at_the_top_by_the_tetragonal_structure": {"cell_A": [[10.51, 0.0, 0.0], [0.0, 10.141, 0.0], [0.0, 0.0, 10.176]], "fractional_positions": {"Nb": "0.0092 0.0064 0.0010; 0.4898 0.5025 0.5210; 0.5051 0.7416 0.7742; 0.7451 0.4904 0.2618", "Hf": "0.0011 0.0028 0.4918; 0.9995 0.2497 0.2537; 0.9841 0.2492 0.7526; 0.0070 0.5084 0.0061; 0.0036 0.4974 0.5049; 0.9978 0.7539 0.2502; 0.9975 0.7475 0.7522; 0.2521 0.0116 0.2524; 0.2424 0.0078 0.7483; 0.2650 0.2463 0.0041; 0.2535 0.2465 0.5068; 0.2392 0.4990 0.7669; 0.2571 0.7535 0.0103; 0.2364 0.7628 0.5059; 0.5138 0.9990 0.0171; 0.4956 0.9962 0.5115; 0.4921 0.2449 0.7553; 0.4837 0.4925 0.0117; 0.4964 0.7439 0.2789; 0.7352 0.9806 0.2753; 0.7378 0.0013 0.7591; 0.7557 0.2418 0.0034; 0.7607 0.2337 0.4990; 0.7485 0.4949 0.7701; 0.7532 0.7420 0.0257; 0.7584 0.7333 0.5176", "Sr": "0.2472 0.5079 0.2646; 0.5077 0.2503 0.2593", "O": "0.1553 0.1490 0.1388; 0.1059 0.1282 0.3818; 0.1416 0.1405 0.6370; 0.0957 0.1266 0.8829; 0.0749 0.3950 0.1515; 0.1428 0.3767 0.4206; 0.0754 0.4017 0.6706; 0.1556 0.3852 0.9101; 0.1304 0.6590 0.1245; 0.0873 0.6424 0.3941; 0.1571 0.6376 0.6392; 0.0996 0.6302 0.8774; 0.0868 0.9088 0.1398; 0.1438 0.8838 0.3782; 0.0887 0.8863 0.6347; 0.1709 0.8888 0.8932; 0.3903 0.1063 0.1190; 0.3522 0.1216 0.3876; 0.3953 0.1209 0.6301; 0.3507 0.1218 0.8696; 0.3597 0.3707 0.1177; 0.4051 0.3817 0.4203; 0.3302 0.3663 0.6491; 0.4016 0.3701 0.8792; 0.4145 0.6294 0.1438; 0.3621 0.6365 0.4267; 0.4166 0.6118 0.6713; 0.3474 0.6164 0.9003; 0.3379 0.8638 0.1486; 0.3950 0.8805 0.3898; 0.3390 0.8681 0.6425; 0.4248 0.8586 0.8984; 0.6672 0.1140 0.1301; 0.6217 0.1053 0.4022; 0.6463 0.1400 0.6445; 0.5982 0.1326 0.8898; 0.6094 0.4262 0.1483; 0.6655 0.3803 0.3994; 0.5806 0.4014 0.6528; 0.6510 0.3836 0.9021; 0.6695 0.6565 0.1870; 0.5963 0.6157 0.4176; 0.6576 0.6482 0.6703; 0.5955 0.6415 0.9120; 0.5870 0.8848 0.1653; 0.6434 0.8602 0.4140; 0.5766 0.8897 0.6737; 0.6745 0.8892 0.9151; 0.9175 0.1318 0.1042; 0.8609 0.1132 0.3637; 0.8962 0.1180 0.6187; 0.8483 0.1253 0.8689; 0.8309 0.3532 0.1631; 0.9060 0.3554 0.4039; 0.8290 0.3565 0.6534; 0.9004 0.3716 0.8999; 0.8938 0.6100 0.1429; 0.8431 0.6028 0.3936; 0.9009 0.6166 0.6381; 0.8496 0.6272 0.8911; 0.8475 0.8687 0.1484; 0.8924 0.8609 0.3986; 0.8350 0.8618 0.6558; 0.9265 0.8761 0.8994"}}, "notes_on_the_results": {"doubts": ["In LDA the band with the layers changing roles settled on another way than in r²SCAN+rVV10, so its top (54.7 meV per formula unit) isn't counted as this route's barrier.", "In LDA no saddle was found near the free path's top, so it has no value there."]}, "run_times": ["tighter r²SCAN+rVV10 relaxations of the phases in our DFT code, 15 runs (96 atoms): 56 to 135 s each on 8 vCPUs (AMD EPYC 9755).", "one route's r²SCAN+rVV10 relaxations and elastic bands in our DFT code, with starts and steps from PET-MAD, 5 runs (96 atoms): 837 to 1,311 s each on 8 vCPUs (AMD EPYC 9755).", "a search for paths with PET-MAD, and its r²SCAN+rVV10 saddles in our DFT code, 2 runs (96 atoms): 1,486 to 1,586 s each on 16 vCPUs (AMD EPYC 9755, Intel Xeon 6975P-C).", "r²SCAN+rVV10 single points in our DFT code, with a search for lower electronic states and Bader charges (96 atoms): 2,263 s on 8 vCPUs (AMD EPYC 9755).", "the phases, bands and saddle relaxed again in r²SCAN, in our DFT code, with steps from PET-MAD (96 atoms): 2,776 s on 8 vCPUs (AMD EPYC 9755).", "tighter r²SCAN relaxations of the phases in our DFT code (96 atoms): 343 s on 8 vCPUs (AMD EPYC 9755).", "r²SCAN single points in our DFT code, with a search for lower electronic states (96 atoms): 1,106 s on 8 vCPUs (AMD EPYC 9755).", "the phases, bands and saddle relaxed again in PBEsol, in our DFT code, with steps from PET-MAD (96 atoms): 1,897 s on 8 vCPUs (AMD EPYC 9755).", "tighter PBEsol relaxations of the phases in our DFT code (96 atoms): 260 s on 8 vCPUs (AMD EPYC 9755).", "PBEsol single points in our DFT code, with a search for lower electronic states (96 atoms): 274 s on 8 vCPUs (AMD EPYC 9755).", "the phases, bands and saddle relaxed again in LDA, in our DFT code, with steps from PET-MAD (96 atoms): 3,692 s on 8 vCPUs (AMD EPYC 9755).", "tighter LDA relaxations of the phases in our DFT code (96 atoms): 247 s on 8 vCPUs (AMD EPYC 9755).", "LDA single points in our DFT code, with a search for lower electronic states (96 atoms): 258 s on 8 vCPUs (AMD EPYC 9755).", "HSE06 single points in our DFT code, with a search for lower electronic states, 2 runs (96 atoms): 80 to 109 s each on one H100.", "r²SCAN+rVV10 single points in our DFT code, with a search for lower electronic states and Berry phases (96 atoms): 2,654 s on 8 vCPUs (AMD EPYC 9755).", "r²SCAN single points in our DFT code, with a search for lower electronic states and Berry phases (96 atoms): 3,016 s on 8 vCPUs (AMD EPYC 9755).", "PBEsol single points in our DFT code, with a search for lower electronic states and Berry phases (96 atoms): 696 s on 8 vCPUs (AMD EPYC 9755).", "LDA single points in our DFT code, with a search for lower electronic states and Berry phases (96 atoms): 644 s on 8 vCPUs (AMD EPYC 9755).", "r²SCAN+rVV10 single points in our DFT code, with a search for lower electronic states, 3 runs (96 atoms): 221 to 446 s each on 8 vCPUs (AMD EPYC 9755)."]}